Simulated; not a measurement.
{"formula": "Ca3Al2P4", "space_group": "C2/c", "property": "electric field gradients and quadrupole couplings", "method": {"name": "r²SCAN", "program": "dft", "known_error": "In our tests on 74 crystals, 83 quadrupole couplings of various elements lay typically 10% from the measured ones, and within 25% four times in five, though small ones can be far off."}, "notes": ["The gradients are for atoms at rest. Vzz is the tensor's principal value of largest size. A coupling is the size of eQVzz/h, for the isotope's tabulated quadrupole moment Q (Stone, IAEA, INDC(NDS)-0833, 2021). A site's number counts its element's sites in the structure's order.", "The remaining notes are on the crystal's structure and ground state.", "The gap in r²SCAN is typically 20 to 30% too narrow, by our tests."], "values": {"sites": {"Ca1": {"Vzz_1e21_V_per_m2": -1.19, "asymmetry": 0.75, "isotope": "43Ca", "quadrupole_coupling_size_MHz": 1.18, "highest_NQR_line_MHz": 0.238}, "Ca2": {"Vzz_1e21_V_per_m2": 2.39, "asymmetry": 0.33, "isotope": "43Ca", "quadrupole_coupling_size_MHz": 2.36, "highest_NQR_line_MHz": 0.5}, "Al": {"Vzz_1e21_V_per_m2": 0.67, "asymmetry": 0.35, "Vzz_axis": "at 67° to its shortest bond (to P)", "isotope": "27Al", "quadrupole_coupling_size_MHz": 2.38, "highest_NQR_line_MHz": 0.697}, "P1": {"Vzz_1e21_V_per_m2": -1.86, "asymmetry": 0.22}, "P2": {"Vzz_1e21_V_per_m2": 3.0, "asymmetry": 0.34}}}, "structure": {"cell": {"a": 12.635, "b": 9.821, "c": 6.46, "beta": 90.41}, "sites": [["Ca", "4e", 0, 0.0986, 0.25], ["Ca", "8f", 0.1206, 0.3709, 0.972], ["Al", "8f", 0.2036, 0.124, 0.5891], ["P", "8f", 0.1137, 0.3282, 0.4763], ["P", "8f", 0.1558, 0.0859, 0.936]], "relaxed_in": "r²SCAN", "starting_structure": "a calculated one from the Materials Project"}, "ground_state": {"method": "r²SCAN", "program": "dft", "energy_above_hull_meV_per_atom": 0, "magnetic_order": "none"}, "notes_on_the_results": {"notes": ["By Löwdin's projections, Al's p orbital along the axis of Vzz holds 0.63 electrons, and the two across it 0.62 each on average. These counts move charge from anions to cations, so they compare only between sites with like neighbours, and to about 0.03 electron. So small an imbalance says little about the gradient."]}, "run_times": {"this_property": ["r²SCAN single point with electric field gradients (18 atoms, 90 k-points): 4 s on 16 vCPUs (AMD EPYC).", "r²SCAN single point (18 atoms, 90 k-points): 9 s on 16 vCPUs (Intel Xeon).", "Together these used 3.5 vCPU-minutes."]}}